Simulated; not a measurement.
{"material": "amorphous SiO₂/largely crystalline HfO₂ with an oxide layer of 50% Cs and 50% Gd", "family": "dipole layers between amorphous silica and largely crystalline hafnia", "design": {"dopant": "Gd", "codopant": "Cs", "share": 50}, "added_cations_1e14_per_cm2": {"Cs": 3.63, "Gd": 3.63}, "method": "Learned potentials made this structure. NEP89 quenched the two films, and PET-MAD relaxed them, and then, with every mass set to 25 u, melted the middle of the stack at 5000 K, held it at 3200 K for 4.5 ps, cooled it to 1400 K in 9 ps and then to 100 K, and relaxed it. r²SCAN in VASP at 420 eV (PAW, Γ point, dipole correction) then relaxed it for up to 12 steps, towards 0.12 eV/Å. Atoms tagged 0 stayed where the potentials put them, and those tagged 2 moved as one body. A threshold shift is the vacuum step of a blank, which is the same stack with a layer of HfO₂, less this stack's. The learned potential is poor for open 4f shells, so it melted Y in place of Gd, and only the DFT relaxation tells the two apart. There Gd is trivalent, with its 4f electrons held in the core, so their levels are left out of the gap. Our DFT code has no PAW file of Eu, Gd or Yb with 4f in the core, so VASP calculated these cells. The undoped ones are our DFT code's.", "check_against_measurements": "This method missed its check: for six elements, differences between mean shifts were 0.32 V off, where 0.25 was allowed and predicting no change gives 0.44. That supports a large change's direction, and not its size. The other quantities are unchecked. No measured shift was compared for Cs. Measured with Gd alone, in other stacks: about −0.35 V from a cap of unknown dose, though +0.11 V without the gate's silicon overlayer (Caraveo-Frescas et al., Applied Physics Letters, 2012).", "limits": "There is no silicon channel, gate metal or fixed charge, and the layer was put at the interface by hand. The potentials have no explicit long-range electrostatics. PET-MAD's energies favour large dipoles more than r²SCAN's do, so it probably exaggerates differences between layers. The slab's free faces can set its gap. The melt's height is fixed by an assumed volume for each oxide, which the added thickness mostly repeats.", "note": "This is one small glass. Its step scatters from glass to glass by 0.6 to 1.2 V, depending on the layer, so only the mean of many is a prediction. A state's shares are of its weight inside VASP's PAW spheres, and another division would give other shares.", "zero_of_the_shifts": "The blank only adds HfO₂ to HfO₂, which should shift nothing, yet its vacuum step lies 0.26 ± 0.05 V from that of the stack with no layer, for an unknown cause. So the zero of these shifts is unsure by about that much, and those from the blank were mostly more negative than the measured ones.", "threshold_shift_of_all_cells_V": {"mean": -1.103, "standard_error": 0.09, "cells": 126, "mean_from_the_stack_with_no_layer": -0.842}, "r2SCAN": {"vacuum_step_hafnia_less_silica_eV": -1.306, "slab_gap_eV": 3.342, "highest_filled_state_shares": {"Si": 0.02, "O": 0.98, "Hf": 0.0, "Cs": 0.0, "Gd": 0.0}, "lowest_empty_state_shares": {"Si": 0.0, "O": 0.15, "Hf": 0.84, "Cs": 0.0, "Gd": 0.0}, "threshold_shift_V": -0.167, "largest_force_left_eV_per_angstrom": 0.551, "dopants": {"Cs": {"effective_coordination_number": 7.2, "oxygen_bond_angstrom": 3.236, "share_of_its_oxygens_on_Si": 0.52, "share_of_its_oxygens_on_Hf": 0.52}, "Gd": {"effective_coordination_number": 5.32, "oxygen_bond_angstrom": 2.293, "share_of_its_oxygens_on_Si": 0.24, "share_of_its_oxygens_on_Hf": 0.86}}, "Si_O_Si_bridges": 44, "oxygens_on_one_Si": 8, "O_O_bonds": 0}, "structure_from_the_learned_potentials": {"cell_angstrom": [10.5, 10.5, 30.0], "elements": "Si Si O O O O O Si O O Si O O O Si O O O Si O O Si Si O O O O Si O O O O Si O Si O Si O Si O O O O O Si O Si Si Si O O Si Si O O O O O O Si O O O O O Si O Si Si O Si O O O O Hf O Hf Hf Hf O O O O O O Hf Hf Hf O O O Hf Hf Hf O O O O O Hf O O O O Hf Hf O O Hf O Hf O O O Hf Hf O O O Hf Hf O O Hf O Hf Hf O Hf O Hf O O O O O O O O O O O O Cs O O Gd Cs Gd Cs O O O Gd O Gd Cs O O", "tags": "0001110101000000110010010001101100011110110111111000000001011011000101102221221221121121121221121121222211112222121212121211112221221111111122221111111111111111", "positions_angstrom": [[7.484, 8.54, 6.372], [7.099, 0.85, 6.361], [1.597, 6.34, 6.03], [5.15, 9.69, 11.918], [5.371, 4.388, 12.277], [8.688, 0.41, 11.681], [4.735, 9.194, 9.039], [1.844, 9.011, 11.856], [6.748, 2.186, 5.494], [0.735, 0.755, 10.906], [2.865, 2.581, 6.497], [6.34, 3.605, 7.605], [8.898, 7.745, 6.419], [1.711, 3.65, 6.06], [1.023, 4.974, 6.671], [5.766, 0.5, 7.26], [4.086, 6.265, 11.062], [8.104, 3.114, 11.176], [5.43, 6.338, 6.136], [4.28, 2.982, 5.857], [6.314, 1.561, 12.146], [6.027, 9.98, 8.511], [9.657, 0.68, 8.191], [0.047, 3.146, 11.596], [5.428, 6.012, 7.751], [2.886, 7.628, 7.987], [1.308, 4.886, 8.273], [5.026, 4.948, 10.836], [1.517, 6.308, 10.459], [9.919, 5.189, 6.48], [6.572, 0.214, 9.844], [9.077, 5.034, 12.841], [6.574, 5.019, 8.388], [10.076, 2.051, 8.985], [5.82, 3.424, 6.064], [2.029, 2.835, 10.234], [5.495, 0.467, 11.104], [4.32, 0.852, 14.511], [2.555, 6.24, 11.699], [6.456, 7.503, 5.706], [4.292, 1.338, 10.329], [9.718, 5.088, 10.158], [7.07, 8.876, 7.92], [2.29, 7.614, 12.552], [7.987, 1.827, 12.208], [6.415, 5.218, 9.993], [9.301, 4.205, 11.499], [2.814, 0.908, 13.775], [9.963, 10.266, 10.922], [3.097, 2.569, 8.096], [2.08, 8.963, 5.9], [1.762, 10.338, 6.731], [2.645, 7.499, 6.382], [8.332, 1.097, 7.38], [2.472, 10.2, 8.175], [7.482, 9.965, 5.56], [10.321, 6.966, 8.43], [2.506, 8.959, 10.384], [4.007, 6.961, 5.693], [0.483, 5.784, 9.377], [2.335, 10.104, 12.947], [2.395, 1.121, 5.976], [9.516, 10.024, 9.362], [4.306, 3.918, 9.858], [0.201, 0.15, 7.06], [9.241, 6.435, 7.309], [7.943, 5.784, 8.0], [0.568, 2.254, 10.342], [3.154, 8.936, 8.908], [0.172, 9.0, 11.68], [3.485, 2.565, 9.644], [5.884, 4.93, 5.408], [5.524, 3.925, 22.576], [5.526, 7.425, 22.569], [8.052, 0.432, 22.77], [8.296, 1.194, 17.351], [8.049, 7.43, 22.767], [4.268, 0.425, 24.153], [3.851, 0.334, 20.867], [9.517, 3.927, 24.165], [2.798, 7.422, 22.76], [1.737, 4.512, 18.604], [4.564, 2.028, 20.255], [0.277, 0.438, 22.572], [8.032, 7.751, 18.651], [1.18, 2.175, 17.787], [4.269, 3.923, 24.158], [4.631, 0.494, 16.534], [0.092, 4.048, 17.594], [5.558, 2.177, 24.533], [6.482, 3.399, 14.64], [0.273, 3.925, 22.582], [9.518, 7.428, 24.154], [5.859, 3.838, 20.409], [7.419, 5.754, 18.238], [3.118, 2.171, 24.588], [2.061, 9.517, 20.956], [9.423, 1.282, 19.275], [0.309, 9.18, 24.516], [7.082, 9.09, 20.924], [1.686, 9.176, 23.049], [0.275, 7.424, 22.571], [2.802, 0.428, 22.762], [3.119, 9.173, 24.574], [2.046, 1.676, 20.528], [0.633, 0.158, 20.004], [2.934, 2.99, 19.083], [7.09, 2.154, 20.999], [8.368, 5.683, 24.586], [9.521, 0.429, 24.156], [5.528, 0.435, 22.574], [1.682, 2.175, 23.062], [8.612, 2.179, 13.616], [5.557, 9.176, 24.52], [6.46, 1.555, 16.552], [6.934, 5.678, 23.058], [1.107, 0.548, 16.691], [8.049, 3.928, 22.779], [5.654, 6.807, 18.316], [3.119, 5.678, 24.584], [6.142, 8.695, 18.684], [6.936, 9.18, 23.057], [8.968, 2.978, 16.868], [0.33, 4.546, 15.675], [8.019, 0.42, 20.459], [0.984, 9.842, 18.316], [4.266, 7.422, 24.148], [1.681, 5.672, 23.061], [8.37, 9.179, 24.585], [4.992, 2.918, 13.513], [0.308, 5.68, 24.532], [6.934, 2.179, 23.064], [3.077, 2.229, 12.861], [9.439, 5.416, 18.502], [4.56, 9.581, 19.6], [9.632, 0.157, 16.359], [7.066, 5.566, 20.803], [9.609, 9.527, 20.66], [4.108, 4.464, 19.784], [7.327, 5.367, 16.317], [8.37, 2.178, 24.592], [5.557, 5.677, 24.525], [0.31, 2.175, 24.535], [2.798, 3.924, 22.776], [2.76, 7.144, 19.218], [2.322, 5.057, 12.706], [6.613, 3.899, 18.569], [8.56, 4.003, 14.799], [4.658, 7.745, 14.459], [1.858, 3.707, 14.232], [7.429, 7.806, 11.162], [1.63, 1.422, 14.789], [3.993, 2.219, 17.529], [7.199, 0.073, 18.71], [5.604, 3.659, 16.586], [2.846, 10.114, 16.406], [8.777, 7.535, 20.616], [9.776, 7.718, 16.044], [5.622, 9.326, 16.876], [3.907, 3.81, 14.984]]}, "structure_after_r2SCAN": {"cell_angstrom": [10.5, 10.5, 30.0], "elements": "Si Si O O O O O Si O O Si O O O Si O O O Si O O Si Si O O O O Si O O O O Si O Si O Si O Si O O O O O Si O Si Si Si O O Si Si O O O O O O Si O O O O O Si O Si Si O Si O O O O Hf O Hf Hf Hf O O O O O O Hf Hf Hf O O O Hf Hf Hf O O O O O Hf O O O O Hf Hf O O Hf O Hf O O O Hf Hf O O O Hf Hf O O Hf O Hf Hf O Hf O Hf O O O O O O O O O O O O Cs O O Gd Cs Gd Cs O O O Gd O Gd Cs O O", "tags": "0001110101000000110010010001101100011110110111111000000001011011000101102221221221121121121221121121222211112222121212121211112221221111111122221111111111111111", "positions_angstrom": [[7.484, 8.54, 6.372], [7.099, 0.85, 6.361], [1.597, 6.34, 6.03], [5.137, 9.604, 11.891], [5.392, 4.391, 12.34], [8.572, 0.301, 11.663], [4.735, 9.194, 9.039], [1.77, 8.903, 11.803], [6.748, 2.186, 5.494], [0.612, 0.745, 10.976], [2.865, 2.581, 6.497], [6.34, 3.605, 7.605], [8.898, 7.745, 6.419], [1.711, 3.65, 6.06], [1.023, 4.974, 6.671], [5.766, 0.5, 7.26], [4.053, 6.184, 11.013], [8.086, 3.005, 11.117], [5.43, 6.338, 6.136], [4.28, 2.982, 5.857], [6.198, 1.541, 12.09], [6.027, 9.98, 8.511], [9.657, 0.68, 8.191], [0.035, 3.168, 11.602], [5.428, 6.012, 7.751], [2.886, 7.628, 7.987], [1.308, 4.886, 8.273], [5.031, 4.88, 10.868], [1.454, 6.246, 10.475], [9.919, 5.189, 6.48], [6.548, 0.215, 9.843], [8.99, 4.945, 12.831], [6.574, 5.019, 8.388], [10.076, 2.051, 8.985], [5.82, 3.424, 6.064], [1.997, 2.767, 10.223], [5.429, 0.398, 11.084], [4.161, 0.794, 14.406], [2.532, 6.167, 11.669], [6.456, 7.503, 5.706], [4.198, 1.194, 10.286], [9.658, 5.036, 10.126], [7.07, 8.876, 7.92], [2.249, 7.532, 12.522], [7.875, 1.732, 12.16], [6.396, 5.167, 9.993], [9.226, 4.15, 11.47], [2.676, 0.822, 13.663], [9.882, 10.212, 10.916], [3.097, 2.569, 8.096], [2.08, 8.963, 5.9], [1.762, 10.338, 6.731], [2.645, 7.499, 6.382], [8.332, 1.097, 7.38], [2.472, 10.2, 8.175], [7.482, 9.965, 5.56], [10.321, 6.966, 8.43], [2.466, 8.89, 10.353], [4.007, 6.961, 5.693], [0.438, 5.747, 9.372], [2.22, 10.037, 12.83], [2.395, 1.121, 5.976], [9.491, 10.014, 9.336], [4.334, 3.763, 9.981], [0.201, 0.15, 7.06], [9.241, 6.435, 7.309], [7.943, 5.784, 8.0], [0.53, 2.228, 10.363], [3.154, 8.936, 8.908], [0.101, 8.908, 11.598], [3.452, 2.478, 9.65], [5.884, 4.93, 5.408], [5.134, 3.32, 22.194], [5.136, 6.821, 22.187], [7.661, -0.173, 22.388], [8.034, 0.91, 17.151], [7.658, 6.825, 22.385], [3.877, -0.18, 23.771], [3.484, -0.164, 20.544], [9.127, 3.323, 23.783], [2.407, 6.817, 22.378], [1.264, 4.028, 18.997], [4.058, 1.658, 20.133], [-0.114, -0.167, 22.19], [7.717, 7.285, 18.347], [0.942, 1.961, 17.497], [3.878, 3.318, 23.777], [4.37, -0.018, 16.278], [-0.208, 3.761, 17.619], [5.167, 1.572, 24.151], [6.204, 3.057, 14.712], [-0.117, 3.32, 22.2], [9.127, 6.824, 23.772], [5.572, 3.223, 20.021], [7.068, 5.329, 18.059], [2.728, 1.566, 24.206], [1.742, 8.938, 20.586], [9.153, 0.821, 19.065], [-0.081, 8.575, 24.134], [6.717, 8.56, 20.566], [1.295, 8.571, 22.667], [-0.115, 6.819, 22.189], [2.411, -0.177, 22.381], [2.728, 8.568, 24.192], [1.633, 1.135, 20.291], [0.307, -0.37, 19.715], [2.528, 2.478, 18.861], [6.689, 1.528, 20.615], [7.977, 5.078, 24.205], [9.13, -0.176, 23.774], [5.138, -0.17, 22.192], [1.291, 1.57, 22.68], [8.503, 2.077, 13.565], [5.166, 8.571, 24.139], [6.154, 1.115, 16.452], [6.543, 5.073, 22.676], [0.894, 0.302, 16.393], [7.658, 3.324, 22.397], [5.332, 6.357, 18.187], [2.728, 5.073, 24.202], [5.878, 8.242, 18.422], [6.546, 8.575, 22.675], [8.766, 2.719, 16.768], [0.152, 4.433, 15.793], [7.733, -0.175, 20.137], [0.807, 9.558, 17.971], [3.876, 6.818, 23.766], [1.291, 5.068, 22.679], [7.98, 8.574, 24.203], [4.794, 2.849, 13.45], [-0.083, 5.075, 24.151], [6.543, 1.574, 22.682], [2.94, 2.153, 12.755], [9.108, 5.09, 18.606], [4.274, 9.264, 19.189], [9.412, -0.031, 16.114], [6.622, 4.965, 20.504], [9.305, 8.929, 20.252], [4.072, 3.791, 18.764], [7.074, 5.186, 16.149], [7.979, 1.573, 24.21], [5.167, 5.072, 24.143], [-0.081, 1.57, 24.154], [2.407, 3.319, 22.394], [2.485, 6.732, 18.647], [2.356, 4.977, 12.681], [6.634, 3.288, 18.339], [8.261, 3.867, 14.794], [4.667, 6.865, 14.493], [1.548, 3.604, 14.109], [7.335, 7.79, 11.175], [1.435, 1.328, 14.621], [3.561, 1.521, 17.326], [7.046, -0.48, 18.347], [5.072, 3.152, 16.643], [2.538, 9.768, 15.922], [8.619, 6.861, 20.269], [9.446, 7.499, 15.893], [5.339, 8.793, 16.592], [3.619, 3.711, 14.889]]}, "run_times": ["melt and quench of 2 cells with the learned potential PET-MAD, 64 runs (160 atoms): 2,176 to 5,678 s each on 4 vCPUs (AMD EPYC, Intel Xeon).", "r²SCAN relaxation in VASP, 126 runs (160 atoms): 1,190 to 7,216 s each on 16 vCPUs (AMD EPYC, Intel Xeon).", "HSE06 single point in VASP, 4 runs (160 atoms): 1,273 to 1,780 s each on 16 vCPUs (AMD EPYC, Intel Xeon)."]}